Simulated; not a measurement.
{"formula": "Tl3Pb2NpS6", "space_group": "C2/m", "property": "Bader charges", "method": {"name": "r²SCAN+rVV10, with Bader's analysis of the density", "program": "our DFT code", "known_error": "In our tests on over 100 crystals, our DFT code's and VASP's mean charges of an element differed by 0.01 e in the median, and by about 0.3 e at most, in perchlorates, where our DFT code's match a calculation with all the electrons."}, "notes": ["A Bader charge is not an oxidation state: in a salt it's usually smaller, and in an alloy it also counts how the atoms share the space.", "Our own script averages the atoms' charges, and gives any maximum of the density on a bond between two like atoms of a non-metal or metalloid to those atoms.", "The values leave out spin–orbit coupling.", "The remaining notes are on the crystal's structure and ground state.", "A partly filled 5f shell has several states in r²SCAN, and a calculation can end in one that is up to 0.1 eV per atom above the lowest, with another gap and another ranking of the magnetic orders.", "The ground state's moments on neptunium are the spins alone, without the orbital moments that spin–orbit coupling brings. The real moments on neptunium, and their order, may be quite different, or they may vanish.", "r²SCAN puts the filled 5f levels of neptunium too high and the empty ones too low, so the real gap may be much wider than r²SCAN's.", "With spin–orbit coupling a gap in r²SCAN+rVV10 is usually too narrow, so it needn't be nearer the real one than the gap without.", "r²SCAN+rVV10 can choose the wrong magnetic order, or give one to a crystal that really has none."], "caution": "The crystal's structure or ground state is in some doubt; see the notes after the results.", "values": {"mean_charges_e": {"Tl": 0.61, "Pb": 1.07, "Np": 2.0, "S": -1.0}, "mean_basin_volumes_Å3": {"Tl": 30.0, "Pb": 24.4, "Np": 18.4, "S": 27.9}}, "structure": {"cell": {"a": 7.261, "b": 12.418, "c": 7.58, "beta": 108.16}, "sites": [["Tl", "2a", 0, 0, 0], ["Tl", "4g", 0, 0.3285, 0], ["Pb", "4h", 0, 0.1643, 0.5], ["Np", "2d", 0, 0.5, 0.5], ["S", "4i", 0.2735, 0, 0.7205], ["S", "8j", 0.2166, 0.35, 0.7043]], "relaxed_in": "r²SCAN+rVV10", "starting_structure": "a calculated one from the Alexandria database"}, "ground_state": {"method": "r²SCAN+rVV10", "program": "our DFT code", "energy_above_hull_meV_per_atom": 22, "magnetic_order": "antiferromagnetic"}, "notes_on_the_results": {"notes": ["The remaining notes are on the crystal's structure and ground state.", "In its magnetic order, a distortion shifts atoms by up to 0.02 Å, which is averaged out in the structure that is given."]}, "run_times": {"this_property": ["Our DFT code, r²SCAN+rVV10 single point with Bader charges (24 atoms, 90 k-points, spin-polarised): 6.4 min on 16 vCPUs (AMD EPYC)."]}}